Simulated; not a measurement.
{"formula": "C12H11N3O4", "space_group": "P2_1", "property": "refractive index and optical absorption", "method": {"name": "r²SCAN+rVV10 by independent particles, moved to HSE06's gap, without excitons, local fields, phonons or spin–orbit coupling", "program": "dft", "known_error": "In our tests on three crystals of molecules or rare-gas atoms the refractive index was 6 to 9% too high, partly because their relaxed cells are denser than the measured ones."}, "notes": ["Local fields, which are strong in a molecule or a molecular ion, would lower the index most along its bonds, and can halve the birefringence, though they hardly changed a carbonate's.", "The onsets rest on HSE06's gap, which is too narrow in such crystals, and leave out excitons, which lower a real edge and so take back much of that error, or reverse it. In our two tests, that gap lay 0.3 and 0.4 eV above the measured edge of absorption.", "Coordinates of k are in the reciprocal axes of the conventional cell."], "caution": "The crystal's structure or ground state is in some doubt; see the notes after the results.", "structure": {"cell": {"a": 7.603, "b": 6.789, "c": 11.013, "beta": 99.39}, "sites": [["C", "2a", 0.0579, 0, 0.2546], ["C", "2a", 0.0943, 0.8766, 0.3562], ["C", "2a", 0.0957, 0.9481, 0.1395], ["C", "2a", 0.1724, 0.6958, 0.3419], ["C", "2a", 0.1745, 0.7667, 0.1271], ["C", "2a", 0.2145, 0.6402, 0.2278], ["C", "2a", 0.2876, 0.1626, 0.7007], ["C", "2a", 0.3046, 0.445, 0.2144], ["C", "2a", 0.3311, 0.2647, 0.809], ["C", "2a", 0.3312, 0.2382, 0.5906], ["C", "2a", 0.4215, 0.4466, 0.8098], ["C", "2a", 0.4234, 0.4115, 0.5953], ["H", "2a", 0.0582, 0.92, 0.4433], ["H", "2a", 0.0641, 0.0478, 0.0624], ["H", "2a", 0.1991, 0.5949, 0.4187], ["H", "2a", 0.2059, 0.723, 0.0386], ["H", "2a", 0.2171, 0.024, 0.7005], ["H", "2a", 0.2944, 0.2116, 0.8941], ["H", "2a", 0.2919, 0.166, 0.503], ["H", "2a", 0.4223, 0.5159, 0.9887], ["H", "2a", 0.4642, 0.4775, 0.5149], ["H", "2a", 0.4595, 0.1439, 0.2978], ["H", "2a", 0.4644, 0.1861, 0.0963], ["O", "2a", 0.0646, 0.7296, 0.6292], ["O", "2a", 0.0683, 0.7933, 0.8222], ["O", "2a", 0.3333, 0.3972, 0.1089], ["O", "2a", 0.3454, 0.3427, 0.3103], ["N", "2a", 0.0303, 0.6873, 0.7314], ["N", "2a", 0.4646, 0.5582, 0.9092], ["N", "2a", 0.4676, 0.5105, 0.7022]], "relaxed_in": "r²SCAN+rVV10", "starting_structure": "a measured one from the Crystallography Open Database"}, "values": {"refractive_index_at_long_wavelengths": 1.82, "electronic_permittivity": 3.3, "refractive_index_at_589_nm": 1.89, "refractive_index_at_589_nm_by_polarisation": {"nearly perpendicular to the bc plane": 1.65, "along b": 1.97, "at 4° from c": 2.03}, "birefringence_at_long_wavelengths": 0.344, "birefringence_at_589_nm": 0.379, "abbe_number": null, "onset_of_direct_absorption_at_1_per_μm_eV": 2.83, "onset_above_band_gap_eV": 0.08, "onset_of_direct_absorption_at_10_per_μm_eV": 3.92, "direct_absorption_at_589_nm_per_μm": 0, "efficiency_of_an_ideal_solar_cell_0.5_μm_thick_by_direct_absorption_percent": 5.0}, "ground_state": {"method": "r²SCAN+rVV10", "program": "dft", "energy_above_hull_meV_per_atom": 291, "magnetic_order": "none"}, "notes_on_the_results": {"notes": ["Every transition is moved up by 0.82 eV, which makes the least direct gap 2.75 eV, as in HSE06. That is also its band gap, to within 0.02 eV.", "The transition across r²SCAN+rVV10's least direct gap, at the zone-boundary point k = (0.5, 0, 0), is forbidden or nearly so: its Kane energy 2|p|²/m is under 0.01 eV. The first transition at that point whose mean Kane energy is 1 eV or more lies 1.21 eV higher.", "Some polarisation reaches 1 per μm at 2.75 eV, and at 3.05 eV all of them do, a spread of 0.30 eV. The first polarisation lies perpendicular to the bc plane and the last along b, 90° apart.", "Up to 10 eV, the mean ε₂, smoothed by 0.1 eV, has 8 peaks, of which the lowest in energy and the most prominent are 0.30 at 3.0 eV, 4.1 at 4.4 eV, 4.8 at 5.5 eV and 4.3 at 6.6 eV.", "The mean index rises by 0.0707 from 656 to 486 nm, for an Abbe number of 12.6, which doesn't count, since the crystal absorbs at or near those wavelengths.", "Sunlight (AM1.5G) offers 3.6 mA/cm² above the band gap of 2.74 eV, of which a film 500 nm thick on a mirror, with no reflection at its front, absorbs 2.2. With only the radiative loss of a perfect absorber with that gap, a film's efficiency would be 5.0%.", "The remaining notes are on the crystal's structure and ground state.", "In our tests on crystals of molecules, so narrow a gap in r²SCAN+rVV10 was typically 25 to 40% narrower than HSE06's, which may itself be too narrow."]}, "run_times": {"this_property": ["HSE06 single point with band energies (60 atoms, 18 k-points, bands at 6 k-points): 27 s on 32 vCPUs (AMD EPYC).", "r²SCAN+rVV10 single point with independent-particle optics (60 atoms, 36 k-points, 18-point k-mesh for the optics, 238 bands, k·p interpolation between the k-points): 46 s on 16 vCPUs (AMD EPYC).", "r²SCAN+rVV10 single point with independent-particle optics (60 atoms, 36 k-points, 1 k-point for the optics, 77 empty bands): 36 s on 16 vCPUs (Intel Xeon).", "Together these used 36 vCPU-minutes."]}}